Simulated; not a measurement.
{"formula": "Na2CaPuF8", "space_group": "I-4m2", "property": "magnetic ground state among collinear orders", "method": {"name": "r²SCAN+U (U = 1 eV on Pu)", "program": "dft", "known_error": "Our tests don't give its error for the magnetic order of a compound of Np or Pu, and it can choose the wrong order, or give one to a crystal that really has none."}, "notes": ["The moments are spins alone, and a site's is that within a sphere whose radius is about 0.4 of its atom's shortest bond.", "The values with spin–orbit coupling rest on a further run, with no atom moved and the spins started along c. All the others leave it out. A small change in an actinide's spin doesn't show that the coupling matters little.", "The moments on plutonium are the spins alone, without the orbital moment, which opposes the spin and is usually as large or larger. The real moments on plutonium, and their order, may be quite different, or they may vanish."], "caution": "Some of these results are doubtful; see the notes after them.", "structure": {"cell": {"a": 5.443, "c": 10.847}, "sites": [["Na", "2a", 0, 0, 0], ["Na", "2c", 0, 0.5, 0.25], ["Ca", "2b", 0, 0, 0.5], ["Pu", "2d", 0, 0.5, 0.75], ["F", "16j", 0.2352, 0.2572, 0.6282]], "relaxed_in": "r²SCAN+U (U = 1 eV on Pu)", "starting_structure": "a calculated one from the Open Quantum Materials Database"}, "values": {"magnetic_order": "ferromagnetic", "kind_of_order_is_decided_in_this_method": false, "net_moment_μB_per_formula_unit": 4.0, "magnetisation_T": 0.29, "site_moments_μB": {"Pu": 3.58}, "with_spin_orbit": {"sizes_of_spin_moments_μB": {"Pu": 3.43}, "net_spin_moment_μB_per_formula_unit": 3.85}, "without_it_on_the_same_k_points": {"sizes_of_spin_moments_μB": {"Pu": 3.58}, "net_spin_moment_μB_per_formula_unit": 4.0}, "list_of_orders": [{"order": "spins opposed in all of the Pu–Pu pairs at 5.44 Å and half at 6.65 Å", "energy_meV_per_magnetic_atom": -0.3}, {"order": "spins opposed in none of the Pu–Pu pairs at 5.44 Å and all at 6.65 Å", "energy_meV_per_magnetic_atom": -0.1}, {"order": "parallel spins", "energy_meV_per_magnetic_atom": 0}, {"order": "spins opposed in half of the Pu–Pu pairs at 5.44 Å and half at 6.65 Å", "energy_meV_per_magnetic_atom": 0.1}]}, "ground_state": {"method": "r²SCAN+U", "program": "dft", "energy_above_hull_meV_per_atom": 0}, "notes_on_the_results": {"notes": ["By their coarse meshes of k-points, the list's energies can be several meV off.", "The lowest orders that were compared lie within 1 meV per magnetic atom of each other, so in this method the crystal would order only below about 10 K, if at all, unless other pairs of spins couple more strongly.", "The magnetic order is undecided, since the lowest states are too close to rank with confidence. One of them has opposed spins and no net moment, and the values are for another.", "This is the lowest state found from six collinear starts. The list's distances and energies, per Pu, are from rougher runs with fewer k-points, on the structure relaxed from parallel spins. With the full k-points, and relaxed only where that promised a gain, the best other state lies within 0.1 meV per Pu of it. The gap depends on the order: in r²SCAN+U and on the same k-points, another state, with opposed spins and no net moment, has a gap that is 0.08 eV wider.", "An order of the f orbitals shifts atoms by up to 0.02 Å, which is averaged out in the structure that is given. Before that averaging, Pu has 8 F (2 at 2.25, 4 at 2.26 and 2 at 2.29 Å).", "The electrons with a U may settle in several states, and this is the lowest that a search found in this cell. The orbitals with a U have less symmetry than the starting structure, and the atoms were free to follow. A run that starts from free atoms' orbitals, with high parallel spins, ends instead in another insulating state. That lies 4 meV per atom above the lowest state that a search of the orbitals finds, with both on a starting guess that a learned potential had relaxed and DFT hadn't."]}}